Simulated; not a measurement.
{"formula": "V7S8", "space_group": "P-1", "property": "surface energy and work function", "of": {"face": "(-2 2 1)", "terminations": ["V2S2 (out of V7S8), with V7S8 at 1.74 Å beneath it as cut", "V5S6 (out of V7S8), with V7S8 at 1.75 Å beneath it as cut"]}, "method": {"name": "r²SCAN on a slab", "program": "dft", "known_error": "In our r²SCAN tests on four faces of Fe and Ni, work functions were 0.25 to 1.0 eV too low, and Fe's mean surface energy matched measurement; other magnets' are untested."}, "notes": ["The surface stress is rough: in our test on one face of a metal, it went from 0.8 to 1.9 N/m with the mesh and the thickness.", "The moments are sizes, for each element's outermost atoms, however deep those lie. Each is within a sphere whose radius is about 0.4 of its atom's shortest bond, so a change in that bond at the face changes the value by that alone.", "The cut shares one plane's atoms unevenly between the two sides, and a face that ends in a whole plane can have very different values.", "The cut breaks 20.2 V–S (2.40 to 2.56 Å) and 2.2 V–V (2.99 to 3.29 Å) bonds per nm², for the two new faces together.", "The slab's two sides differ, so its energy and stress are their means, and any pair of numbers is in the order of the terminations.", "The slab is bare and stoichiometric. A learned potential (PET-OMat) chose its cut and starting positions, from which r²SCAN relaxed it, with its middle held. A reconstruction may have been missed, and no other thickness was tried.", "The remaining notes are on the crystal's structure and ground state.", "A non-collinear magnetic order, of which none was calculated, may be lower.", "r²SCAN can give a metal moments that are too large, or that the real one lacks, and can choose the wrong order.", "r²SCAN's large moments on V made several metals' volumes over 5% too large in our tests."], "caution": "Some of these results are doubtful; see the notes after them.", "values": {"mean_surface_energy_J_per_m2": 1.34, "work_function_eV": [4.36, 4.72], "mean_tensile_surface_stress_averaged_over_directions_N_per_m": 0.1, "outer_atoms_move_out_from_slab_middle_A": [{"V": {"least": -0.55, "greatest": -0.39}, "S": {"least": -0.07, "greatest": 0.09}}, {"V": {"least": -0.59, "greatest": -0.34}, "S": {"least": -0.03, "greatest": 0.29}}], "moment_within_spheres_of_topmost_atoms_μB": [{"V": 1.86}, {"V": 1.81}], "their_moment_within_spheres_in_the_crystal_μB": [{"V": 1.88}, {"V": 1.98}]}, "structure": {"cell": {"a": 6.925, "b": 7.015, "c": 6.731, "alpha": 58.68, "beta": 75.11, "gamma": 60.7}, "sites": [["V", "1a", 0, 0, 0], ["V", "1c", 0, 0.5, 0], ["V", "1d", 0.5, 0, 0], ["V", "2i", -0.0053, 0.7317, 0.498], ["V", "2i", 0.4914, 0.259, 0.4848], ["S", "2i", 0.1669, 0.0392, 0.2588], ["S", "2i", 0.1694, 0.549, 0.2385], ["S", "2i", 0.334, 0.9603, 0.7484], ["S", "2i", 0.3326, 0.4561, 0.7438]], "relaxed_in": "r²SCAN", "starting_structure": "a calculated one from the Alexandria database", "slab": {"atoms": 105, "thickness_A": 12.3, "surface_cell": {"a": 12.03, "b": 11.5, "gamma": 90.0}}}, "ground_state": {"method": "r²SCAN", "program": "dft", "energy_above_hull_meV_per_atom": 8, "magnetic_order": "ferrimagnetic", "kind_of_order_is_decided_in_this_method": false}, "notes_on_the_results": {"notes": ["The slab was started in the crystal's magnetic order, and no other was tried, but the spins of some V atoms near a face turned over.", "Another cut of this face gives 1.28 J/m², as the mean of its two sides.", "The remaining notes are on the crystal's structure and ground state.", "The magnetic order is undecided, since the lowest states are too close to rank with confidence.", "In its magnetic order, a distortion shifts atoms by up to 0.04 Å, which is averaged out in the structure that is given.", "The ground state's bands, in r²SCAN, touch or overlap only slightly, and that functional can close a real gap."]}, "run_times": {"this_property": ["The learned potential PET-OMat, first guess at the structure, which DFT may not use (15 atoms): 12 s on 4 vCPUs (AMD EPYC).", "The learned potential PET-OMat, screening and relaxations of candidate slabs, 5 runs: from 12 s (at most 96 atoms) to 7.2 min (at most 96 atoms, 16 faces) on 16 vCPUs (AMD EPYC), summing to 14 min.", "r²SCAN relaxation in a fixed cell, 6 runs (spin-polarised, cell with vacuum): from 1.9 min (30 atoms, 36 k-points, 6 steps) to 33 min (105 atoms, 12 k-points, 13 steps) on 16 vCPUs (AMD EPYC), summing to 96 min.", "r²SCAN single point, 10 runs (spin-polarised): from 1.9 min (30 atoms, 72 k-points, cell with vacuum) to 17 min (90 atoms, 36 k-points, cell with vacuum) on 16 vCPUs, summing to 62 min.", "Together these used 46 vCPU-hours.", "These runs were for 6 cuts of its faces together."]}}